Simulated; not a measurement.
{"formula": "SrPb2UO8", "space_group": "Cmmm", "property": "refractive index and optical absorption", "method": {"name": "r²SCAN by independent particles, moved to HSE06's gap, without excitons, local fields, phonons or spin–orbit coupling", "program": "dft", "known_error": "In our tests on 54 crystals with direct gaps over 1.2 eV, it missed the refractive index measured below the gap by 3% on average, while Abbe numbers were about a quarter too high, and absorption near the edge was often only half the measured."}, "notes": ["With an empty 5f shell, the real absorption can begin far under HSE06's gap. UO₃'s begins about 1 eV under it (Wei et al., Chem. Sci. 16, 6744, 2025), and uranyl salts absorb from 2.5 eV (Skrodzki et al., Sci. Rep. 8, 11629, 2018), though our HSE06 gives UO₂F₂ a gap of 5.0 eV. If p, d or f levels of Pb and uranium form a band edge, spin–orbit coupling mixes them, which can brighten a weak or forbidden transition, though not one that parity forbids, and can shrink the spread between polarisations. r²SCAN misplaces the f levels of uranium, so the transitions from or to them are unreliable.", "The onsets share the error of HSE06's gap. In our three tests on gaps that end in an empty f level, HSE06 without spin–orbit coupling lay 0 to 1.1 eV above the measured optical gap.", "Coordinates of k are in the reciprocal axes of the conventional cell.", "The remaining notes are on the crystal's structure and ground state.", "Where empty 5f levels set the gap, that in r²SCAN can be far narrower than a hybrid functional's, and we haven't tested it against measurement.", "With spin–orbit coupling a gap in r²SCAN is usually too narrow, so it needn't be nearer the real one than the gap without."], "structure": {"cell": {"a": 7.231, "b": 7.432, "c": 6.866}, "sites": [["Sr", "2a", 0, 0, 0], ["Pb", "4l", 0, 0.5, 0.2504], ["U", "2d", 0, 0, 0.5], ["O", "4i", 0, 0.322, 0], ["O", "4j", 0, 0.3079, 0.5], ["O", "8o", 0.1926, 0, 0.2907]], "relaxed_in": "r²SCAN", "starting_structure": "a calculated one from the Alexandria database"}, "values": {"refractive_index_at_long_wavelengths": 2.2, "electronic_permittivity": 4.85, "refractive_index_at_589_nm": 2.36, "refractive_index_at_589_nm_by_polarisation": {"along a": 2.23, "along b": 2.4, "along c": 2.43}, "birefringence_at_long_wavelengths": 0.178, "birefringence_at_589_nm": 0.199, "abbe_number": null, "onset_of_direct_absorption_at_1_per_μm_eV": 2.25, "onset_above_band_gap_eV": 0.06, "onset_of_direct_absorption_at_10_per_μm_eV": 3.31, "direct_absorption_at_589_nm_per_μm": 0, "efficiency_of_an_ideal_solar_cell_0.5_μm_thick_by_direct_absorption_percent": 15.5}, "ground_state": {"method": "r²SCAN", "program": "dft", "energy_above_hull_meV_per_atom": 112, "magnetic_order": "none"}, "notes_on_the_results": {"notes": ["Every transition is moved up by 0.88 eV, which makes the least direct gap 2.20 eV, as in HSE06. That is also its band gap, to within 0.02 eV.", "The transition across r²SCAN's least direct gap, at a point near k = (0.41, 0, 0), is weak: its Kane energy 2|p|²/m is 0.12 eV, as a mean over polarisations (0.00 along a, 0.35 along b and 0.00 along c). The first transition at that point whose mean Kane energy is 1 eV or more lies 2.52 eV higher.", "Some polarisation reaches 1 per μm at 2.21 eV, and at 2.94 eV all of them do, a spread of 0.73 eV. By axis, it is first reached at 2.94 eV along a, 2.21 eV along b and 2.87 eV along c.", "Up to 9 eV, the mean ε₂, smoothed by 0.1 eV, has peaks of 4.8 at 5.3 eV and 5.2 at 6.5 eV.", "The mean index rises by 0.1133 from 656 to 486 nm, for an Abbe number of 12.0, which doesn't count, since the crystal absorbs at or near those wavelengths.", "Sunlight (AM1.5G) offers 10.8 mA/cm² above the band gap of 2.19 eV, of which a film 500 nm thick on a mirror, with no reflection at its front, absorbs 8.9. With only the radiative loss of a perfect absorber with that gap, a film's efficiency would be 15.5%."]}, "run_times": {"this_property": ["HSE06 single point with band energies (12 atoms, 108 k-points, bands at 5 k-points): 2.1 min on 16 vCPUs (Intel Xeon).", "r²SCAN single point with independent-particle optics (12 atoms, 96 k-points, 48-point k-mesh for the optics, 106 bands, k·p interpolation between the k-points): 60 s on 4 vCPUs (Intel Xeon).", "r²SCAN single point with independent-particle optics (12 atoms, 96 k-points, 1 k-point for the optics, 34 empty bands): 20 s on 4 vCPUs (Intel Xeon).", "Together these used 39 vCPU-minutes."]}}